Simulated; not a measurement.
{"material": "amorphous SiO₂/largely crystalline HfO₂ with an oxide layer of 75% Sm and 25% Ga", "family": "dipole layers between amorphous silica and largely crystalline hafnia", "design": {"dopant": "Sm", "codopant": "Ga", "share": 25}, "added_cations_1e14_per_cm2": {"Ga": 1.81, "Sm": 5.44}, "method": "Learned potentials made this structure. NEP89 quenched the two films, and PET-MAD relaxed them, and then, with every mass set to 25 u, melted the middle of the stack at 5000 K, held it at 3200 K for 4.5 ps, cooled it to 1400 K in 9 ps and then to 100 K, and relaxed it. r²SCAN in our DFT code at 500 eV (PAW, Γ point, dipole correction) then relaxed it for up to 12 steps, towards 0.12 eV/Å. Atoms tagged 0 stayed where the potentials put them, and those tagged 2 moved as one body. The undoped stacks' and crystalline oxides' values were calculated beforehand in our DFT code, with the same PAW files. A threshold shift is the vacuum step of a blank, which is the same stack with a layer of HfO₂, less this stack's. The learned potential is poor for open 4f shells, so it melted Y in place of Sm, and only the DFT relaxation tells the two apart. There Sm is trivalent, with its 4f electrons held in the core, so their levels are left out of the gap.", "check_against_measurements": "This method missed its check: for six elements, differences between mean shifts were 0.32 V off, where 0.25 was allowed and predicting no change gives 0.44. That supports a large change's direction, and not its size. The other quantities are unchecked. No measured shift was compared for Ga. No measured shift was compared for Sm.", "limits": "There is no silicon channel, gate metal or fixed charge, and the layer was put at the interface by hand. The potentials have no explicit long-range electrostatics. PET-MAD's energies favour large dipoles more than r²SCAN's do, so it probably exaggerates differences between layers. The slab's free faces can set its gap. The melt's height is fixed by an assumed volume for each oxide, which the added thickness mostly repeats.", "note": "This is one small glass. Its step scatters from glass to glass by 0.6 to 1.2 V, depending on the layer, so only the mean of many is a prediction. A state's shares are as our DFT code divides it among the atoms, and another division would give other shares.", "caution": "Some of these results are doubtful; see the notes after them.", "zero_of_the_shifts": "The blank only adds HfO₂ to HfO₂, which should shift nothing, yet its vacuum step lies 0.26 ± 0.05 V from that of the stack with no layer, for an unknown cause. So the zero of these shifts is unsure by about that much, and those from the blank were mostly more negative than the measured ones.", "threshold_shift_of_all_cells_V": {"mean": -0.354, "standard_error": 0.072, "cells": 126, "mean_from_the_stack_with_no_layer": -0.102}, "r2SCAN": {"vacuum_step_hafnia_less_silica_eV": -0.492, "slab_gap_eV": 3.904, "highest_filled_state_shares": {"Si": 0.0, "O": 0.94, "Hf": 0.05, "Sm": 0.0, "Ga": 0.0}, "lowest_empty_state_shares": {"Si": 0.21, "O": 0.65, "Hf": 0.01, "Sm": 0.05, "Ga": 0.08}, "threshold_shift_V": -1.374, "largest_force_left_eV_per_angstrom": 0.433, "dopants": {"Ga": {"effective_coordination_number": 3.9, "oxygen_bond_angstrom": 1.836, "share_of_its_oxygens_on_Si": 0.75, "share_of_its_oxygens_on_Hf": 0.25}, "Sm": {"effective_coordination_number": 5.41, "oxygen_bond_angstrom": 2.303, "share_of_its_oxygens_on_Si": 0.63, "share_of_its_oxygens_on_Hf": 0.43}}, "Si_O_Si_bridges": 39, "oxygens_on_one_Si": 18, "O_O_bonds": 0}, "structure_from_the_learned_potentials": {"cell_angstrom": [10.5, 10.5, 29.0], "elements": "Si O O O O Si O Si O O O O O O O O Si O O O O Si Si O Si Si Si Si O O O O O O O O O Si O O O Si Si O O O Si O Si Si Si Si O O Si O O O O O O O Si Si O O Si Si O Si O O O O O O O Hf O O O O O O Hf Hf Hf Hf Hf Hf Hf O O Hf Hf Hf Hf Hf Hf Hf Hf Hf Hf O O O O O Hf O O O Hf O O Hf O O O O O O O O O O O O O Hf O O Hf O O O O O Hf O O O O O O O O O Sm Sm Sm Ga O Sm O O O O O Sm O Sm Ga O", "tags": "00000110011001011111111110001000100000011011111001110100100101001111111022111212111212111222212111111221221221112122111222122212221122221112211211111111111111111111", "positions_angstrom": [[9.438, 1.567, 7.368], [3.667, 6.087, 7.528], [10.252, 8.343, 5.748], [7.912, 2.169, 7.521], [0.241, 3.894, 8.65], [9.132, 6.749, 14.096], [3.199, 2.984, 12.378], [0.986, 3.529, 7.276], [6.335, 0.138, 7.283], [5.637, 6.248, 14.634], [4.464, 0.056, 11.241], [3.45, 8.221, 9.051], [4.907, 9.695, 5.391], [9.569, 3.898, 10.582], [9.073, 8.654, 8.247], [1.829, 0.507, 18.95], [0.744, 2.706, 15.375], [7.537, 0.506, 13.415], [1.13, 5.54, 10.515], [2.355, 0.632, 12.812], [1.772, 6.106, 16.315], [6.543, 6.604, 10.65], [4.787, 2.846, 12.674], [0.128, 6.624, 13.54], [10.365, 5.087, 9.695], [6.342, 1.71, 7.638], [2.511, 9.424, 8.461], [1.383, 8.343, 5.951], [7.078, 10.475, 10.977], [2.467, 2.821, 7.399], [5.47, 8.047, 7.331], [5.261, 2.635, 6.822], [7.573, 2.962, 14.236], [9.355, 0.16, 6.588], [1.267, 4.969, 6.602], [10.402, 2.577, 6.512], [9.43, 6.233, 8.988], [3.481, 10.419, 5.803], [10.253, 1.352, 8.762], [1.775, 10.229, 9.636], [5.385, 6.579, 9.523], [2.72, 5.62, 6.281], [1.804, 2.112, 12.508], [7.156, 5.167, 10.755], [5.791, 1.546, 9.184], [5.746, 6.958, 12.124], [6.728, 1.615, 14.44], [7.583, 8.795, 6.003], [6.082, 9.27, 6.468], [5.76, 0.896, 10.66], [3.427, 9.975, 12.412], [9.144, 7.723, 9.561], [2.229, 6.995, 5.518], [0.968, 2.112, 11.092], [9.071, 9.065, 6.659], [2.196, 9.582, 5.233], [2.168, 3.335, 15.853], [1.453, 8.596, 7.557], [3.56, 4.339, 5.615], [7.692, 7.722, 10.334], [3.37, 10.364, 7.443], [10.407, 8.024, 10.527], [4.518, 7.212, 8.34], [3.714, 2.834, 6.302], [5.17, 1.83, 13.864], [8.799, 1.821, 11.232], [8.349, 0.378, 11.955], [5.012, 5.881, 13.179], [8.771, 6.101, 19.995], [10.095, 2.306, 10.236], [5.806, 2.317, 11.503], [3.457, 1.497, 5.372], [0.348, 9.937, 21.741], [3.852, 2.163, 21.949], [3.424, 5.96, 13.252], [6.566, 1.104, 15.942], [3.764, 3.682, 17.941], [7.351, 0.69, 23.33], [6.941, 1.14, 18.589], [7.347, 9.936, 21.742], [5.534, 6.198, 19.725], [4.076, 6.399, 17.614], [2.045, 5.986, 19.287], [5.599, 7.097, 23.76], [7.235, 4.795, 19.546], [3.85, 0.689, 23.328], [5.577, 2.226, 17.494], [7.532, 10.092, 19.6], [2.218, 7.497, 17.734], [2.099, 8.528, 22.225], [9.1, 3.281, 22.245], [9.098, 4.655, 23.714], [2.1, 1.84, 23.765], [8.962, 7.243, 18.453], [5.599, 8.527, 22.225], [0.392, 9.724, 19.613], [2.352, 2.13, 17.788], [3.875, 9.727, 15.939], [5.655, 7.637, 18.231], [3.846, 4.889, 19.603], [3.707, 10.153, 19.659], [7.348, 5.947, 23.34], [3.848, 5.948, 23.339], [0.642, 3.154, 18.3], [9.098, 7.096, 23.76], [5.598, 9.902, 23.692], [3.858, 8.954, 18.035], [2.097, 4.655, 23.714], [5.6, 3.279, 22.246], [7.473, 8.704, 18.162], [0.826, 2.546, 13.715], [4.246, 1.38, 18.935], [0.349, 5.946, 23.338], [8.242, 5.454, 13.62], [3.847, 4.687, 21.76], [0.35, 0.69, 23.328], [9.393, 0.536, 19.292], [3.771, 1.121, 16.534], [7.366, 3.577, 17.781], [0.348, 4.688, 21.759], [5.599, 4.655, 23.714], [7.35, 4.689, 21.759], [5.588, 9.07, 19.953], [0.349, 2.165, 21.95], [9.102, 9.9, 23.693], [2.098, 7.096, 23.758], [2.29, 8.699, 16.067], [3.849, 7.411, 21.943], [0.348, 7.41, 21.942], [9.099, 8.526, 22.225], [7.193, 6.203, 17.768], [9.051, 3.505, 20.005], [2.101, 3.279, 22.245], [9.1, 1.839, 23.767], [7.349, 7.41, 21.942], [7.351, 2.165, 21.951], [2.217, 3.57, 20.186], [5.586, 3.638, 20.071], [0.448, 4.631, 19.637], [5.602, 1.84, 23.767], [2.1, 9.902, 23.693], [10.098, 5.561, 17.995], [9.111, 8.674, 20.125], [3.844, 9.936, 21.74], [5.44, 4.332, 12.841], [0.573, 1.452, 16.371], [5.479, 3.713, 16.009], [2.332, 8.844, 11.91], [6.32, 8.425, 14.148], [3.692, 4.942, 15.99], [7.89, 3.872, 12.193], [0.114, 5.433, 16.252], [8.336, 8.108, 13.821], [9.15, 2.261, 18.052], [0.306, 8.268, 18.179], [9.762, 10.136, 11.96], [2.168, 8.746, 20.126], [9.164, 6.509, 15.75], [5.537, 8.598, 16.138], [1.67, 6.723, 12.175], [10.013, 3.78, 15.669], [7.355, 4.761, 15.753], [0.744, 9.577, 10.985], [4.261, 9.502, 13.741]]}, "structure_after_r2SCAN": {"cell_angstrom": [10.5, 10.5, 29.0], "elements": "Si O O O O Si O Si O O O O O O O O Si O O O O Si Si O Si Si Si Si O O O O O O O O O Si O O O Si Si O O O Si O Si Si Si Si O O Si O O O O O O O Si Si O O Si Si O Si O O O O O O O Hf O O O O O O Hf Hf Hf Hf Hf Hf Hf O O Hf Hf Hf Hf Hf Hf Hf Hf Hf Hf O O O O O Hf O O O Hf O O Hf O O O O O O O O O O O O O Hf O O Hf O O O O O Hf O O O O O O O O O Sm Sm Sm Ga O Sm O O O O O Sm O Sm Ga O", "tags": "00000110011001011111111110001000100000011011111001110100100101001111111022111212111212111222212111111221221221112122111222122212221122221112211211111111111111111111", "positions_angstrom": [[9.438, 1.567, 7.368], [3.667, 6.087, 7.528], [10.252, 8.343, 5.748], [7.912, 2.169, 7.521], [0.241, 3.894, 8.65], [9.23, 7.066, 13.811], [3.375, 3.146, 12.169], [0.986, 3.529, 7.276], [6.335, 0.138, 7.283], [5.792, 6.47, 14.516], [4.504, 0.199, 11.156], [3.45, 8.221, 9.051], [4.907, 9.695, 5.391], [9.811, 4.034, 10.661], [9.073, 8.654, 8.247], [1.948, 0.761, 18.685], [0.706, 3.048, 15.093], [7.629, 0.698, 13.331], [1.337, 5.691, 10.247], [2.443, 0.864, 12.77], [1.909, 6.491, 16.022], [6.591, 6.617, 10.554], [4.933, 2.991, 12.577], [0.264, 6.766, 13.414], [10.481, 5.175, 9.653], [6.342, 1.71, 7.638], [2.511, 9.424, 8.461], [1.383, 8.343, 5.951], [7.16, 10.571, 10.94], [2.467, 2.821, 7.399], [5.47, 8.047, 7.331], [5.261, 2.635, 6.822], [7.728, 3.113, 14.217], [9.355, 0.16, 6.588], [1.267, 4.969, 6.602], [10.402, 2.577, 6.512], [9.43, 6.233, 8.988], [3.481, 10.419, 5.803], [10.253, 1.352, 8.762], [1.776, 10.268, 9.586], [5.377, 6.563, 9.492], [2.72, 5.62, 6.281], [1.947, 2.329, 12.331], [7.206, 5.183, 10.58], [5.792, 1.6, 9.157], [5.818, 7.049, 11.993], [6.839, 1.802, 14.396], [7.583, 8.795, 6.003], [6.082, 9.27, 6.468], [5.838, 0.991, 10.638], [3.463, 10.179, 12.342], [9.17, 7.737, 9.555], [2.229, 6.995, 5.518], [1.145, 2.208, 10.907], [9.071, 9.065, 6.659], [2.196, 9.582, 5.233], [2.152, 3.454, 15.752], [1.453, 8.596, 7.557], [3.56, 4.339, 5.615], [7.7, 7.768, 10.26], [3.37, 10.364, 7.443], [10.416, 8.086, 10.519], [4.518, 7.212, 8.34], [3.714, 2.834, 6.302], [5.282, 1.989, 13.784], [8.901, 1.93, 11.096], [8.447, 0.52, 11.886], [5.179, 6.011, 13.103], [9.056, 6.302, 19.678], [10.22, 2.424, 10.15], [5.957, 2.424, 11.438], [3.457, 1.497, 5.372], [0.479, 10.171, 21.413], [3.984, 2.397, 21.621], [3.588, 6.008, 13.224], [6.656, 1.247, 15.868], [3.945, 4.006, 17.719], [7.482, 0.924, 23.002], [6.987, 1.381, 18.437], [7.478, 10.17, 21.414], [5.677, 6.472, 19.483], [4.184, 6.669, 17.408], [2.13, 6.222, 19.001], [5.73, 7.331, 23.432], [7.401, 5.037, 19.284], [3.982, 0.923, 23.0], [5.662, 2.551, 17.421], [7.656, 10.316, 19.32], [2.361, 7.808, 17.492], [2.23, 8.762, 21.897], [9.231, 3.515, 21.917], [9.229, 4.889, 23.386], [2.232, 2.074, 23.437], [9.116, 7.502, 18.141], [5.731, 8.761, 21.897], [0.503, 9.967, 19.303], [2.507, 2.54, 17.825], [4.03, 10.074, 15.798], [5.8, 7.915, 17.968], [3.974, 5.26, 19.322], [3.827, 10.422, 19.382], [7.48, 6.181, 23.012], [3.98, 6.182, 23.011], [0.654, 3.347, 17.986], [9.23, 7.33, 23.432], [5.729, 10.136, 23.364], [4.026, 9.229, 17.783], [2.228, 4.889, 23.386], [5.732, 3.513, 21.918], [7.618, 8.961, 17.854], [0.974, 2.971, 13.429], [4.321, 1.724, 18.872], [0.48, 6.18, 23.01], [8.322, 5.77, 13.394], [3.978, 4.921, 21.432], [0.481, 0.924, 23.0], [9.5, 0.735, 18.99], [3.866, 1.431, 16.48], [7.436, 3.826, 17.573], [0.479, 4.922, 21.43], [5.73, 4.889, 23.386], [7.481, 4.923, 21.431], [5.722, 9.298, 19.663], [0.481, 2.399, 21.622], [9.233, 10.134, 23.365], [2.229, 7.33, 23.43], [2.412, 9.108, 15.884], [3.981, 7.645, 21.615], [0.48, 7.644, 21.614], [9.231, 8.76, 21.897], [7.339, 6.456, 17.558], [9.156, 3.745, 19.726], [2.232, 3.513, 21.917], [9.232, 2.073, 23.439], [7.48, 7.644, 21.614], [7.482, 2.399, 21.623], [2.333, 3.742, 19.786], [5.726, 3.884, 19.719], [0.451, 4.881, 19.279], [5.733, 2.074, 23.439], [2.232, 10.136, 23.365], [10.221, 5.823, 17.595], [9.249, 8.883, 19.813], [3.976, 10.17, 21.412], [5.602, 4.465, 12.775], [0.056, 1.77, 15.759], [5.594, 3.884, 15.785], [2.374, 9.042, 11.87], [6.47, 8.723, 13.928], [3.764, 5.156, 15.701], [8.048, 3.98, 12.142], [0.235, 5.909, 15.833], [8.517, 8.403, 13.339], [9.169, 2.36, 17.564], [0.427, 8.539, 17.851], [9.876, 10.325, 11.909], [2.298, 8.972, 19.778], [9.222, 7.001, 15.478], [5.663, 8.84, 15.946], [1.874, 6.819, 12.034], [10.128, 4.288, 15.251], [7.508, 5.052, 15.601], [0.758, 9.662, 10.95], [4.339, 9.731, 13.625]]}, "notes_on_the_results": {"known_limit": "Where our DFT code holds a lanthanide's 4f shell in the core, it uses pslibrary's PAW files with an added f projector. That projector was set by agreement with VASP, so a repeat in VASP isn't wholly independent. "}, "run_times": ["melt and quench of 2 cells with the learned potential PET-MAD, 64 runs (164 atoms): 3,313 to 5,301 s each on 4 vCPUs (AMD EPYC, Intel Xeon).", "r²SCAN relaxation in our DFT code, 128 runs (164 atoms): 157 to 1,051 s each on 16 vCPUs (AMD EPYC, Intel Xeon).", "HSE06 single point in our DFT code, 4 runs (164 atoms): 526 to 1,251 s each on 16 vCPUs (AMD EPYC, Intel Xeon)."]}